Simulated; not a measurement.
{"formula": "Na5AgGe2S7", "space_group": "C2/c", "property": "elastic stiffness", "method": {"name": "r²SCAN, from the stresses under strains of about 1% with the atoms relaxed, at 0 K", "program": "dft", "known_error": "In our tests of r²SCAN on semiconductors and insulators without moments, the bulk modulus was typically 6% from the measured one (167 crystals), and the shear modulus 4%, mostly too high (57)."}, "notes": ["The constants are the independent ones, in Voigt's notation, with x along a and y in the plane of a and b.", "The first three moduli are a polycrystal's, as Hill's means of Reuss's and Voigt's bounds, and they give the sound speeds and the Debye temperature. The hydrostatic bulk modulus is a single crystal's, in the limit of zero pressure. The minimum conductivity is Cahill's estimate of what vibrations alone would carry in the same solid fully disordered, at high temperature, and isn't the crystal's.", "An elastically stable crystal can still have unstable vibrations.", "The remaining notes are on the crystal's structure and ground state.", "r²SCAN puts Cu's and Ag's filled d levels too high, so such a compound's gap is typically 0.6 to 1.1 eV too narrow, and can close."], "structure": {"cell": {"a": 9.154, "b": 10.255, "c": 14.779, "beta": 103.89}, "sites": [["Na", "4a", 0, 0, 0], ["Na", "8f", 0.119, 0.3549, 0.0816], ["Na", "8f", 0.2435, 0.2236, 0.3599], ["Ag", "4e", 0, 0.9166, 0.25], ["Ge", "8f", 0.1592, 0.4223, 0.8603], ["S", "4e", 0, 0.4576, 0.25], ["S", "8f", 0.0625, 0.2368, 0.8928], ["S", "8f", 0.1307, 0.1128, 0.1837], ["S", "8f", 0.1953, 0.4338, 0.4746]], "relaxed_in": "r²SCAN", "starting_structure": "a measured one from the Crystallography Open Database"}, "values": {"bulk_modulus_GPa": 29.9, "shear_modulus_GPa": 14.5, "young_modulus_GPa": 37.3, "poisson_ratio": 0.29, "elastically_stable": true, "elastic_constants_GPa": {"C11": 40.7, "C12": 19.3, "C13": 21.7, "C22": 57.7, "C23": 21.9, "C33": 49.1, "C44": 15.3, "C55": 16.8, "C66": 15.5, "C15": -6.3, "C25": -2.1, "C35": 3.8, "C46": -2.3}, "density_g_per_cm3": 2.92, "hydrostatic_bulk_modulus_GPa": 29.4, "bulk_modulus_bounds_GPa": [29.4, 30.4], "shear_modulus_bounds_GPa": [13.8, 15.2], "universal_anisotropy_index": 0.55, "bulk_over_shear_modulus": 2.07, "young_moduli_along_x_y_z_GPa": [26.0, 44.8, 31.7], "linear_compressibilities_along_x_y_z_per_TPa": [16.6, 8.64, 8.75], "longitudinal_sound_speed_km_per_s": 4.1, "transverse_sound_speed_km_per_s": 2.22, "mean_sound_speed_km_per_s": 2.48, "debye_temperature_K": 262, "minimum_lattice_thermal_conductivity_W_per_m_K": 0.6}, "measured": ["Measured on Na5AgGe2S7 (monoclinic): density 2.912 g/cm³ (calculated from X-ray cell).", "Measured on Na5AgGe2S7 (monoclinic): density 2.912 g/cm³ (calculated from lattice parameters)."], "ground_state": {"method": "r²SCAN", "program": "dft", "energy_above_hull_meV_per_atom": 0, "magnetic_order": "none"}, "run_times": {"this_property": ["r²SCAN relaxation in a fixed cell for the elastic constants, 6 runs (30 atoms, 30 k-points): from 78 s (7 steps) to 2.7 min (6 steps) on 4 vCPUs, summing to 11 min.", "r²SCAN relaxation in a fixed cell for the elastic constants, 2 runs (30 atoms, 30 k-points, 6 steps): 22 to 30 s each on 16 vCPUs (AMD EPYC).", "r²SCAN relaxation in a fixed cell for the elastic constants (30 atoms, 30 k-points, 6 steps): 4 s on one H100 GPU.", "Together these used 57 vCPU-minutes and 4 s of an H100."]}}